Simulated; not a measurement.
{"material": "A free film of antipolar orthorhombic (Pbca) HfO2 with (100) faces, 6 layers of cations thick, at its crystal's own lattice, with 4 × (H2O taken up) on each face of the cell", "series": ["A free film of HfO2 with faces that come from the fluorite cube's {100}, 6 layers of cations thick, at its crystal's own lattice, with 4 × (H2O taken up) on each face of the cell. What changes is the phase and its face.", "A free film of antipolar orthorhombic (Pbca) HfO2 with (100) faces, 6 layers of cations thick, at its crystal's own lattice, with both faces ended alike. What changes is the ending.", "A free film of antipolar orthorhombic (Pbca) HfO2 with (100) faces, 6 layers of cations thick, at its crystal's own lattice, with n × (H2O taken up) on each face of the cell. What changes is the number n.", "A free film of a compound in the phase antipolar orthorhombic (Pbca) with (100) faces, 6 layers of cations thick, at its crystal's own lattice, with 4 × (H2O taken up) on each face of the cell. What changes is the compound."], "method": "Plane-wave PAW DFT in VASP 6.6.1, with static nuclei and a 600 eV cutoff, on a neutral periodic film of Hf12O32H16 with 14 Å of vacuum and a dipole correction. It was cut from the crystal's r²SCAN+rVV10 structure (indexed on a cell of 9.976, 5.215 and 5.042 Å at 90.0°, 90.0° and 90.0°), with a face of 5.042 × 5.215 Å at 90.0°. Energies are on a 2×2 k-mesh that is shifted off Γ. Levels are on a 2×2 one with Γ, which can miss a band's edge, and so are HSE06's energies, as differences from r²SCAN+rVV10's. One-shot HSE06 is HSE06's energy and levels on r²SCAN+rVV10's orbitals, without self-consistency. There is no vibrational energy, substrate or electrode. The learned potential PET-MAD, with an electrostatic term of ours, relaxed 1257 arrangements of a face on 2 cuts of the crystal, with the inside held, and then 64 whole films. With its steps, r²SCAN+rVV10 relaxed 5 structures, and this is the lowest that keeps the phase. The others ended +0.00, +0.01, +0.03 and +0.11 eV from it. No larger cell was searched, and no other phase unless the film fell into it. Every atom was free, with no symmetry. The other functionals' values are single points on that structure and on its crystal's. By our own marks, a film keeps its phase if at most a twentieth of its middle layers' bonds break, as few are new, and as vectors they lie within 0.35 Å of the crystal's on average. A bond that moves by over 1.2 Å counts as broken.", "known_errors": ["r²SCAN+rVV10's adsorption energies of water, with no vibrations, against 10 heats measured on oxides' powders: 39% off on average (our mark is 25%), and 10 are too large in size; the changes between them are 59% off (mark 50%), and 26 of 33 go the right way. This missed our marks.", "r²SCAN+rVV10's adsorption energies of water and ammonia, with no vibrations, against 6 from thermal desorption off single faces of TiO2 and MgO: 24% off on average (our mark is 25%), and 5 are too large in size; the changes between them are 40% off (mark 50%), and 6 of 6 go the right way. This met our marks.", "r²SCAN+rVV10's surface energies with water, against 7 measured on powders: 62% off on average (our mark is 25%), and 0 are too large in size; the changes between them are 92% off (mark 50%), and 13 of 17 go the right way. This missed our marks.", "The crystals' ionisation energies in HSE06, one-shot or self-consistent, against 9 from photoemission on oxides and GaN: 7% off on average (our mark is 10%), and 3 are too large in size; the changes between them are 71% off (mark 50%), and 24 of 27 go the right way. This missed our marks.", "A search with twice the effort, from another seed, found a lower form, by over 0.02 J/m², in 3 of 34 films with an ending or moved ions that keep their phase. The largest gain was 0.09 J/m², or 8% of their mean surface energy.", "The records give the forms so found, but a film with no such start may have missed as much.", "With hydrogen on the faces, the levels depend on which of several nearly tied arrangements is lowest. In 33 of our first 94 watered films with several forms, those within 0.1 eV of each other differed by over 0.5 eV in the vacuum's step, and by up to 1.9 eV, or 30% of an ionisation energy.", "In PBEsol, Quantum ESPRESSO's energies for each area differ from VASP's by 1.1% on average, in 82 of our bare films.", "On average over the 348 of our bare HfO2 films that had both, one-shot HSE06 differs from self-consistent HSE06 by 0.3% in the energy for each area, +0.05 eV (+0.6%) in the ionisation energy and +0.13 eV (+2.5%) in the gap.", "Another code, our DFT code, with its own PAW files, puts the polar, antipolar and tetragonal crystals' r²SCAN+rVV10 energies over the monoclinic's within 2.1 meV per cation of VASP's, and within 3.5%."], "doubts": ["Some of these results are doubtful; see the notes after them."], "thickness_at_the_crystal's_density_nm": 1.5, "r²SCAN+rVV10_phase": "Of the 40 bonds that its middle has as cut, it has broken 0, and it has made 0 new. As vectors they lie 0.01 Å from the crystal's. The coordination there is 6.9. So it keeps its phase.", "energies": {"about": "The film's energy over that of its crystal and the gases, for the area of its two faces, so it's their mean. The cell takes up 8 H2O, as free molecules at 0 K.", "surface_energy_J_per_m2": {"r²SCAN+rVV10": -1.001, "r²SCAN": -0.905, "PBEsol": -1.063, "LDA": -1.813, "one-shot HSE06": -0.628, "HSE06": -0.643}, "the_compound's_usual_phase": "monoclinic (P2₁/c)", "the_film's_energy_over_that_phase's_crystal_and_the_gases_meV_per_cation": {"r²SCAN+rVV10": -249.8, "r²SCAN": -203.4, "PBEsol": -248.5, "LDA": -466.9, "one-shot HSE06": -114.9, "HSE06": -118.1}, "its_own_crystal's_part_of_that_meV_per_cation": {"r²SCAN+rVV10": 24.0, "r²SCAN": 44.1, "PBEsol": 42.3, "LDA": 28.9, "one-shot HSE06": 56.9, "HSE06": 57.8}, "coverage": "15.21 × (H2O taken up) per nm²", "energy_of_the_change_from_the_bare_film_eV": {"for": "each (H2O taken up)", "r²SCAN+rVV10": -1.383, "r²SCAN": -1.238, "PBEsol": -1.236, "LDA": -1.633, "one-shot HSE06": -1.061, "HSE06": -1.064, "methods_agree_on_the_sign": "yes"}}, "r²SCAN+rVV10_stress": {"about": "The film's stress beyond its crystal's, as the mean of its two faces. It's positive where a face would shrink, and x is along the cell's first axis.", "surface_stress_N_per_m": {"xx": -2.96, "yy": -2.3, "xy": 0.0}}, "levels_eV": {"the_top's_vacuum_over_the_bottom's": {"r²SCAN+rVV10": 0.01, "r²SCAN": 0.01, "PBEsol": 0.01, "LDA": 0.01, "HSE06": 0.01}, "about_the_edges": "Against the vacuum beside each face. The film's own edges are its last filled and first empty levels, wherever in the film they lie. The crystal's edges are those of the bulk, placed by the mean potential at the middle layers' cations, so they leave out surface states and confinement.", "the_film's_own_edges": {"r²SCAN+rVV10": {"top": {"ionisation_energy": 7.72, "electron_affinity": 2.91}, "bottom": {"ionisation_energy": 7.71, "electron_affinity": 2.9}, "gap": 4.81}, "one-shot HSE06": {"top": {"ionisation_energy": 8.65, "electron_affinity": 2.41}, "bottom": {"ionisation_energy": 8.65, "electron_affinity": 2.4}, "gap": 6.24}, "HSE06": {"top": {"ionisation_energy": 8.64, "electron_affinity": 2.58}, "bottom": {"ionisation_energy": 8.64, "electron_affinity": 2.57}, "gap": 6.07}}, "the_crystal's_edges": {"r²SCAN+rVV10": {"top": {"ionisation_energy": 7.95, "electron_affinity": 3.03}, "bottom": {"ionisation_energy": 7.95, "electron_affinity": 3.02}, "gap": 4.92}, "one-shot HSE06": {"top": {"ionisation_energy": 8.71, "electron_affinity": 2.53}, "bottom": {"ionisation_energy": 8.71, "electron_affinity": 2.52}, "gap": 6.18}, "HSE06": {"top": {"ionisation_energy": 8.79, "electron_affinity": 2.7}, "bottom": {"ionisation_energy": 8.78, "electron_affinity": 2.69}, "gap": 6.09}}, "change_in_the_crystal's_ionisation_energy_from_the_bare_film_as_the_faces'_mean": {"r²SCAN+rVV10": -0.03, "one-shot HSE06": -0.03, "HSE06": 0.05, "methods_agree_on_the_sign": "too close to tell"}}, "r²SCAN+rVV10_structure": {"about": "Coordinations are Hoppe's effective ones, with their weighted bond lengths. An anion's charge is Bader's, with its hydrogens'. A face's anions are those down to 1.2 Å under its outer layer of cations.", "space_group_within_0.05_A": "P2_1/c", "its_cut_leaves_two_like_faces": true, "the_crystal": {"coordination": 6.9, "bond_A": 2.132, "bader_charge_e": 2.66, "anions": ["8 O on 3 cations at 2.10 Å, -1.32 e", "8 O on 4 cations at 2.17 Å, -1.34 e"]}, "layers_of_cations_from_the_top": {"coordination": [6.8, 6.9, 6.9, 6.9, 6.9, 6.8], "bond_A": [2.121, 2.133, 2.132, 2.132, 2.133, 2.121], "bader_charge_e": [2.66, 2.66, 2.66, 2.66, 2.66, 2.66]}, "spacings_between_them_A": [2.295, 2.687, 2.302, 2.687, 2.295], "their_changes_from_the_crystal's_percent": [-0.2, 0.0, 0.1, 0.0, -0.2], "each_face's_anions_and_any_foreign_ones_inside": {"top": ["2 O on 4 cations at 2.16 Å, -1.34 e", "2 OH on 1 cation at 2.01 Å, -0.66 e", "2 OH on 2 cations at 2.13 Å, -0.67 e", "2 OH2 on 0 cations, -0.00 e"], "bottom": ["2 O on 4 cations at 2.16 Å, -1.34 e", "2 OH on 1 cation at 2.01 Å, -0.66 e", "2 OH on 2 cations at 2.13 Å, -0.67 e", "2 OH2 on 0 cations, -0.00 e"]}, "cell_A": [[5.042, 0.0, 0.0], [0.0, 5.215, 0.0], [0.0, 0.0, 34.2]], "fractional_positions": {"H": "0.3852 0.2338 0.7948; 0.8853 0.2701 0.7947; 0.7118 0.0990 0.7689; 0.2120 0.4043 0.7689; 0.5269 0.7921 0.7380; 0.0268 0.7103 0.7380; 0.1605 0.1144 0.7339; 0.6606 0.3881 0.7339; 0.3405 0.6134 0.2661; 0.8406 0.8874 0.2661; 0.9741 0.2913 0.2620; 0.4740 0.2095 0.2619; 0.7896 0.5978 0.2311; 0.2897 0.9021 0.2311; 0.1164 0.7312 0.2053; 0.6165 0.7683 0.2052", "O": "0.2062 0.2422 0.7837; 0.7063 0.2616 0.7836; 0.6972 0.8741 0.7324; 0.1971 0.6285 0.7324; 0.1297 0.1264 0.7056; 0.6297 0.3758 0.7056; 0.9967 0.7371 0.6526; 0.4967 0.7649 0.6526; 0.0003 0.2586 0.6392; 0.5002 0.2434 0.6392; 0.8705 0.8758 0.5848; 0.3705 0.6260 0.5848; 0.3713 0.1258 0.5611; 0.8712 0.3760 0.5611; 0.5028 0.7393 0.5068; 0.0028 0.7623 0.5068; 0.9981 0.2393 0.4932; 0.4981 0.2623 0.4932; 0.1298 0.6256 0.4389; 0.6297 0.8757 0.4389; 0.6305 0.3755 0.4152; 0.1305 0.1257 0.4152; 0.5008 0.7582 0.3608; 0.0007 0.7430 0.3607; 0.5043 0.2366 0.3474; 0.0043 0.2645 0.3473; 0.3712 0.6256 0.2945; 0.8712 0.8753 0.2944; 0.8039 0.3734 0.2676; 0.3039 0.1273 0.2675; 0.2954 0.7395 0.2164; 0.7954 0.7601 0.2163", "Hf": "0.7537 0.0318 0.6793; 0.2537 0.4703 0.6793; 0.2440 0.9675 0.6122; 0.7440 0.5343 0.6122; 0.2452 0.4661 0.5337; 0.7452 0.0355 0.5337; 0.2557 0.9661 0.4663; 0.7557 0.5354 0.4663; 0.7570 0.0340 0.3878; 0.2570 0.4672 0.3878; 0.7473 0.5313 0.3207; 0.2473 0.9697 0.3207"}}, "notes_on_the_results": {"doubts": ["The bare film that its change counts from is only metastable, 0.37 J/m² over one that has left the phase, in r²SCAN+rVV10.", "Some of its molecules are on no cation, and can turn at little cost, so its levels and the vacuum's step are those of just one of many nearly tied arrangements."]}, "run_times": ["a crystal's r²SCAN+rVV10 relaxation in VASP, with steps from PET-MAD, 2 runs (12 to 24 atoms): 473 to 482 s each on 16 vCPUs (AMD EPYC).", "a search of the faces with the learned potential PET-MAD, 7 runs (36 to 60 atoms): 131 to 819 s each on 16 vCPUs (AMD EPYC, Intel Xeon).", "a film's r²SCAN+rVV10 relaxation in VASP, with steps from PET-MAD, 12 runs (36 to 60 atoms): 342 to 1,116 s each on 16 vCPUs (AMD EPYC, Intel Xeon).", "relaxations with the learned potential PET-MAD, 9 runs (36 to 60 atoms): 22 to 121 s each on 8 vCPUs (AMD EPYC, Intel Xeon).", "a film's single points in VASP, in r²SCAN+rVV10, r²SCAN, PBEsol and the LDA, with Bader's charges by critic2, 2 runs (36 to 60 atoms): 494 to 1,072 s each on 16 vCPUs (AMD EPYC).", "a film's one-shot HSE06 single point in VASP, after one in r²SCAN+rVV10, 2 runs (36 to 60 atoms): 306 to 555 s each on 16 vCPUs (AMD EPYC).", "a film's HSE06 single point in VASP, after one in r²SCAN+rVV10, 2 runs (36 to 60 atoms): 1,150 to 2,798 s each on 32 vCPUs (AMD EPYC, Intel Xeon).", "a crystal's single points in VASP, in r²SCAN+rVV10, r²SCAN, PBEsol and the LDA, with Bader's charges by critic2 (24 atoms): 301 s on 8 vCPUs (AMD EPYC).", "a crystal's one-shot HSE06 single point in VASP, after one in r²SCAN+rVV10, 2 runs (24 atoms): 127 to 238 s each on 16 vCPUs (AMD EPYC, Intel Xeon).", "a crystal's HSE06 single point in VASP, after one in r²SCAN+rVV10, 3 runs (12 to 24 atoms): 583 to 3,796 s each on 32 vCPUs (AMD EPYC).", "a crystal's single points in VASP, in r²SCAN+rVV10, r²SCAN, PBEsol and the LDA, with Bader's charges by critic2, 2 runs (12 to 24 atoms): 176 to 325 s each on 16 vCPUs (AMD EPYC).", "a crystal's one-shot HSE06 single point in VASP, after one in r²SCAN+rVV10 (12 atoms): 135 s on 8 vCPUs (AMD EPYC).", "a molecule's r²SCAN+rVV10 relaxation in VASP, and its single points in the other functionals (3 atoms): 457 s on 16 vCPUs (AMD EPYC)."]}